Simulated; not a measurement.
{"formula": "CaY4Si3O13", "space_group": "P6_3", "property": "refractive index and optical absorption", "method": {"name": "r²SCAN by independent particles, moved to HSE06's gap, without excitons, local fields, phonons or spin–orbit coupling", "program": "dft", "known_error": "In our tests on 54 crystals with direct gaps over 1.2 eV, it missed the refractive index measured below the gap by 3% on average, while Abbe numbers were about a quarter too high, and absorption near the edge was often only half the measured."}, "notes": ["The onsets share the error of HSE06's gap. In our tests on 19 crystals other than halides to which it gave over 6 eV, HSE06 missed the measured gap, mostly an edge of absorption, by 0.65 eV on average, and was usually too narrow.", "The remaining notes are on the crystal's structure and ground state.", "The gap in r²SCAN is typically 20 to 30% too narrow, by our tests."], "structure": {"cell": {"a": 9.346, "c": 6.79}, "sites": [["Ca", "2b", "1/3", "2/3", 0.0006], ["Y", "2b", "1/3", "2/3", 0.4972], ["Y", "6c", 0.0031, 0.7661, 0.2471], ["Si", "6c", 0.0273, 0.6288, 0.7493], ["O", "2a", 0, 0, 0.2445], ["O", "6c", 0.0893, 0.751, 0.558], ["O", "6c", 0.0914, 0.7547, 0.9364], ["O", "6c", 0.1255, 0.5261, 0.7402], ["O", "6c", 0.1705, 0.4865, 0.2561]], "relaxed_in": "r²SCAN", "starting_structure": "a guess, made by putting other elements into another crystal's structure, and relaxing or resizing it with learned potentials"}, "values": {"refractive_index_at_long_wavelengths": 1.8, "electronic_permittivity": 3.25, "refractive_index_at_589_nm": 1.82, "refractive_index_at_589_nm_by_polarisation": {"across c": 1.83, "along c": 1.82}, "birefringence_at_long_wavelengths": 0.005, "birefringence_at_589_nm": 0.005, "abbe_number": 57, "onset_of_direct_absorption_at_1_per_μm_eV": 7.06, "onset_above_band_gap_eV": 0.61, "onset_of_direct_absorption_at_10_per_μm_eV": 7.39, "direct_absorption_at_589_nm_per_μm": 0, "efficiency_of_an_ideal_solar_cell_0.5_μm_thick_by_direct_absorption_percent": 0.0}, "measured": ["Measured on CaY4(SiO4)3O (P63/m): refractive index 1.816 (single crystal, along c, 300 K, Nd-doped).", "Measured on CaY4(SiO4)3O (P63/m): refractive index 1.831 (single crystal, in the basal plane, 300 K, Nd-doped)."], "ground_state": {"method": "r²SCAN", "program": "dft", "energy_above_hull_meV_per_atom": 0, "magnetic_order": "none"}, "notes_on_the_results": {"notes": ["Every transition is moved up by 0.94 eV, which makes the least direct gap 6.44 eV, as in HSE06. That is also its band gap.", "The transition across r²SCAN's least direct gap, at Γ, is weak: its Kane energy 2|p|²/m is 0.18 eV, as a mean over polarisations (0.00 across c and 0.53 along c). The first transition at that point whose mean Kane energy is 1 eV or more lies 0.67 eV higher.", "Direct absorption that is under 1 per μm, but can still matter in a thick piece, begins at the least direct gap of 6.44 eV.", "The polarisations' onsets lie close together: their spread, from where one reaches 1 per μm to where all do, is 0.06 eV.", "Up to 13 eV, the mean ε₂, smoothed by 0.1 eV, has a peak of 5.0 at 9.8 eV."]}, "run_times": {"this_property": ["HSE06 single point with band energies (42 atoms, 12 k-points, bands at 5 k-points): 65 s on 16 vCPUs (AMD EPYC).", "r²SCAN single point with independent-particle optics, 2 runs (42 atoms, 36 k-points): 70 s (1 k-point for the optics, 131 empty bands) and 25 min (173 empty bands, k·p interpolation between the k-points) on 4 vCPUs (AMD EPYC).", "Together these used 2.1 vCPU-hours."]}}